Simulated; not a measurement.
{"formula": "V6CrSn", "space_group": "Pm-3", "property": "electric field gradients and quadrupole couplings", "method": {"name": "r²SCAN", "program": "dft", "known_error": "In our tests on 74 crystals, none a known magnet or with a U, 83 quadrupole couplings lay typically 10% from the measured ones, but small ones can be far off, and in four salts with nearly degenerate d orbitals Fe's Mössbauer splittings were mostly 1.6 to 3 times too large."}, "notes": ["The gradients are for atoms at rest. Vzz is the tensor's principal value of largest size. A coupling is the size of eQVzz/h, for the isotope's tabulated quadrupole moment Q (Stone, IAEA, INDC(NDS)-0833, 2021).", "Spin–orbit coupling is left out, which can move the gradients at and beside Sn. In our tests it moved some heavy elements' by next to nothing, and Bi's in Bi₂Se₃ by over half.", "The gradients are those of the magnetic state, whose order, uneven filling of the orbitals or slight distortion can give a site a gradient or an asymmetry that the structure's symmetry forbids. Where it makes a site's atoms differ, the largest is given. An NQR line leaves out the hyperfine field of that order, which would split it.", "The remaining notes are on the crystal's structure and ground state.", "r²SCAN puts the magnetic metals Cr, Fe and Co too low in energy beside many of their compounds, so one that has been made can seem unstable, most of all where that element is among its competing phases.", "r²SCAN can give a metal moments that are too large, or that the real one lacks, and can choose the wrong order."], "values": {"sites": {"V": {"Vzz_1e21_V_per_m2": -3.79, "asymmetry": 0.32, "Vzz_axis": "along ⟨100⟩", "isotope": "51V", "quadrupole_coupling_size_MHz": 4.77, "highest_NQR_line_MHz": 1.01}, "Cr": {"Vzz_1e21_V_per_m2": 0.0}, "Sn": {"Vzz_1e21_V_per_m2": 0.0}}}, "structure": {"cell": {"a": 4.835}, "sites": [["V", "6f", 0.2358, 0, 0.5], ["Cr", "1a", 0, 0, 0], ["Sn", "1b", 0.5, 0.5, 0.5]], "relaxed_in": "r²SCAN", "starting_structure": "a guess, made by putting other elements into a known structure and scaling its cell"}, "ground_state": {"method": "r²SCAN", "program": "dft", "energy_above_hull_meV_per_atom": 54, "magnetic_order": "ferrimagnetic"}, "notes_on_the_results": {"notes": ["By Löwdin's projections, V's d orbitals hold 4.04 electrons, and dxy + dx²−y² − (dxz + dyz)/2 − dz² is +0.06, with z along the axis of Vzz. These counts move charge from anions to cations, so they compare only between sites with like neighbours, and to about 0.03 electron. A positive imbalance makes Vzz more positive, but uneven p orbitals, which aren't counted, often outweigh it."]}, "run_times": {"this_property": ["r²SCAN single point with electric field gradients, 2 runs (8 atoms, spin-polarised): 28 s (13×13×13 k-mesh) and 44 s (3,456 k-points) on 16 vCPUs (AMD EPYC).", "r²SCAN single point (8 atoms, 864 k-points, spin-polarised): 58 s on 4 vCPUs (AMD EPYC).", "Together these used 23 vCPU-minutes."]}}